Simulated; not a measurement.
{"film": "amorphous Ge₂As₃Se₅", "guest": "Rh", "charge": "0", "method": "Plane-wave PAW DFT in our DFT code, at Γ, in fixed periodic cells with one added atom of the guest. Many starts were proposed by a learned potential, and r²SCAN found every structure here, with a cutoff of 330 eV, coarse grids and a held total spin. Energies are single points at those structures, with a free spin and the program's search for lower electronic states, in r²SCAN, r²SCAN+rVV10 and PBEsol at 570 eV, and in HSE06 and DD-PBE0 at 510 eV. (The cutoffs are smooth, and the program's warnings quote their upper ends, 10% higher.) Another method may prefer another site, spin or path than r²SCAN's. DD-PBE0 is PBE0 with 1/ε∞ of exact exchange, here 0.14. A full shell with a wide gap was tested for a magnetic state only in r²SCAN. There is no spin–orbit coupling, and no thermal or zero-point term. A cell's highest filled and lowest empty Kohn–Sham levels are given where they lie at the guest, shifted for its images, which can put them outside the gap.", "cells": "The film is modelled by 6 periodic cells, with no surface, which were chosen from 10 for a low energy and a wide gap. First a learned NEP potential quenched them from the melt at a median rate of about 0.5 K/ps under 0.3 GPa, and the learned PET-MAD-S 1.6 annealed those. r²SCAN, in an earlier build of our DFT code, then aged each by keeping whichever of over 100 local disturbances lowered it, and r²SCAN+rVV10 relaxed it to zero stress. This record uses 2 of them.", "check_against_measurements": "This film and charge haven't been checked. In the method's main check, which it missed, singly charged ions' barriers in SiO₂ and As₂Se₃ were about a quarter too low. Six looser comparisons were from 56% too low to 31% too high, and four disputed or doubtful measurements were missed by factors of 2 to 9.", "known_errors": "Cells' barriers scatter by a median 21% of their mean. A missed chain leaves a barrier too high, and a missed site too low. Searched twice as hard from another seed, 11 barriers under 2.8 eV moved by a mean of 7% (37% at worst). Higher ones are usually too high: 11 moved by a mean of 12% (39% at worst), mostly downwards. The RPA, at r²SCAN's structures, differed from 113 full shells' barriers by a mean of 4%, and VASP's r²SCAN from 14 barriers by 1%. In cells four times as large, 9 barriers at charge +1 moved by a mean of 1.4%, and 3 other saddles weren't found again. Real films have rarer and deeper traps, and other defects, than a few small cells do.", "film_alone": {"atoms_in_a_cell": {"As": 30, "Ge": 20, "Se": 50}, "density_g_per_cm3": 4.48, "r²SCAN_permittivity_at_Γ_as_a_median_of_three_cells": {"static": 9.21, "optical": 6.99}, "gap_at_Γ_eV": {"r²SCAN": 1.32, "r²SCAN+rVV10": 1.31, "PBEsol": 1.06, "HSE06": 1.78, "DD-PBE0": 1.85}, "flaws_summed_over_these_cells": {"As with 4 bonds": 1, "Ge with 3 bonds": 2, "Ge with 2 bonds": 2, "Se with 3 bonds": 3, "Se with 1 bonds": 2}}, "definitions": "A cell's barrier is the highest top on the lowest chain of hops found that takes the guest from its lowest site to a site at least 10 Å away, and counts from the lowest site. The search, in r²SCAN, pulled the guest from the low sites in many directions, ran elastic bands between some of them, converged the saddles that mattered, and relaxed to both sides of each. The other methods were run only at the first site and r²SCAN's one or two highest tops, so they can miss their own highest. It's that atom's own barrier, with no field and no other defect. The charge is the whole cell's, and the barrier has no correction for its images. The film's strain energy is that of its atoms as they stand, with the guest taken away, over the untouched film. Its lasting change compares the last site with the first, each emptied and relaxed. Two of the film's atoms count as bonded up to 0.33 Å over their covalent radii's sum, unless both are Si, Ge, B or P and they share two or more N, O or C neighbours. A bond is listed as broken or made only if their distance also changes by over 0.5 Å, and a metal's contacts with metals, Si or Ge aren't listed.", "this_charge's_mean_energy_over_the_stablest_at_mid-gap_eV": {"r²SCAN": 0.12, "HSE06": 0.13}, "methods_spread_percent_of_r²SCAN's": 2, "methods_agree_on_the_cells'_order": true, "by_cell": {"cell 1": {"search": "138 pulls and 12 bands met 129 sites and 12 converged saddles, in 10,085 force calls, of which the last 4,361 gained little or nothing.", "r²SCAN": {"lowest_site": {"film's_bonds_changed": {"broken": {"As–Se": 2, "As–As": 1}, "made": {"As–Se": 1}}, "neighbours_Å": "Ge 2.45, As 2.49, Se 2.49, Se 2.51, Se 2.53, Se 2.57", "guest's_Bader_charge_e": 0.11, "cell's_moment_μB": 1.0, "guest's_Hirshfeld_moment_μB": 0.06, "film's_strain_energy_eV": 2.45, "atoms_within_3.6_Å_of_the_guest_xyz": "Ge -1.09 2.19 -0.10; As 1.42 -1.92 -0.68; Se -2.14 -1.13 -0.60; Se 2.17 0.81 0.96; Se 0.60 0.74 -2.34; Se -0.91 -1.15 2.11; Ge -0.66 -3.02 -1.22"}, "highest_top": {"distance_from_the_lowest_site_Å": 4.8, "film's_bonds_changed_since_then": {"made": {"As–Se": 2}}, "neighbours_Å": "As 2.28, Se 2.39, Se 2.43", "guest's_Bader_charge_e": -0.02, "cell's_moment_μB": 1.0, "guest's_Hirshfeld_moment_μB": 0.52, "lowest_empty_level": {"over_the_film's_valence_edge_eV": 0.96, "share_on_the_guest": 0.33}, "film's_strain_energy_eV": 0.05, "atoms_within_3.6_Å_of_the_guest_xyz": "As 1.41 -1.55 -0.91; Se 0.47 1.85 -1.44; Se -1.49 0.44 1.86; As -2.94 -1.31 -0.68; Se 2.51 1.43 1.84; Ge 2.45 2.54 -0.25"}, "hops": [{"top_eV": 0.71, "top_is": "the highest point of a pull or a band, as no saddle converged", "neighbours_at_the_top_Å": "Ge 2.49, Se 2.50, As 2.52, Se 2.54, Se 2.63, As 3.05", "next_site_eV": 0.04, "neighbours_there_Å": "As 2.44, Se 2.47, As 2.50, As 2.52, Ge 2.53, Se 2.53", "guest_moves_Å": 1.6, "film's_largest_move_Å": 1.1}, {"top_eV": 0.62, "neighbours_at_the_top_Å": "As 2.42, As 2.51, Se 2.52, As 2.58, Ge 2.65, Se 2.79", "next_site_eV": 0.06, "neighbours_there_Å": "Ge 2.39, As 2.40, As 2.42, Se 2.47, Se 2.60", "guest_moves_Å": 1.6, "film's_largest_move_Å": 1.5, "lesser_sites_passed": 1}, {"top_eV": 1.13, "neighbours_at_the_top_Å": "Ge 2.36, As 2.48, Se 2.48, Se 2.55, Se 2.70, As 2.98", "next_site_eV": 0.36, "neighbours_there_Å": "As 2.41, Se 2.42, Ge 2.48, Se 2.50, As 2.51", "guest_moves_Å": 1.6, "film's_largest_move_Å": 0.8, "lesser_sites_passed": 1}, {"top_eV": 1.43, "neighbours_at_the_top_Å": "As 2.28, Se 2.39, Se 2.43", "next_site_eV": 0.64, "neighbours_there_Å": "Ge 2.33, As 2.46, Se 2.48, Se 2.61, Se 2.71, Se 2.89", "guest_moves_Å": 4.8, "film's_largest_move_Å": 1.2, "lesser_sites_passed": 2}, {"top_eV": 1.18, "top_is": "the highest point of a pull or a band, as no saddle converged", "neighbours_at_the_top_Å": "Ge 2.33, Se 2.42, Se 2.50, Se 2.57, As 3.18", "next_site_eV": 0.22, "neighbours_there_Å": "Ge 2.37, As 2.45, Se 2.55, Se 2.56, Se 2.58, As 2.60", "guest_moves_Å": 3.6, "film's_largest_move_Å": 0.8, "lesser_sites_passed": 3}, {"top_eV": 1.23, "top_is": "the highest point of a pull or a band, as no saddle converged", "neighbours_at_the_top_Å": "As 2.39, Ge 2.40, As 2.48, Se 2.65, Se 2.81, Se 3.05, As 3.07, Se 3.10", "next_site_eV": 0.28, "neighbours_there_Å": "Ge 2.34, As 2.39, As 2.42, As 2.53, Se 2.61, Se 2.81", "guest_moves_Å": 1.6, "film's_largest_move_Å": 1.0}], "film's_bonds_changed_at_the_end": {"broken": {"As–Ge": 1, "Ge–Se": 1}, "made": {"As–Se": 1, "Ge–Se": 1}}, "lasting_change_in_the_film_eV": 0.0}}, "cell 2": {"search": "6 paths that a learned potential proposed, 107 pulls (29 of them drawing together atoms of the film that had lost a bond) and 7 bands met 144 sites and 25 converged saddles, in 9,989 force calls, of which the last 3,925 gained little or nothing.", "r²SCAN": {"lowest_site": {"film's_bonds_changed": {"broken": {"As–As": 1, "As–Se": 2}, "made": {"As–Se": 1}}, "neighbours_Å": "As 2.39, Se 2.41, As 2.53, As 2.53, Se 2.58, As 2.72, Ge 3.01", "guest's_Bader_charge_e": -0.04, "cell's_moment_μB": 1.0, "guest's_Hirshfeld_moment_μB": 0.02, "lowest_empty_level": {"over_the_film's_valence_edge_eV": 0.47, "share_on_the_guest": 0.07}, "film's_strain_energy_eV": 2.15, "atoms_within_3.6_Å_of_the_guest_xyz": "As 2.12 -0.56 0.96; Se 0.84 2.00 -1.07; As -0.27 1.74 1.82; As 0.13 -1.24 -2.20; Se 0.26 -1.98 1.64; As -2.62 -0.71 -0.18; Ge -1.16 -0.31 2.76; As -1.61 0.17 -3.21"}, "highest_top": {"distance_from_the_lowest_site_Å": 5.9, "film's_bonds_changed_since_then": {"broken": {"As–Se": 1}, "made": {"As–As": 1, "As–Se": 1}}, "neighbours_Å": "As 2.28, Se 2.35, Se 2.42, Se 3.21", "guest's_Bader_charge_e": -0.02, "cell's_moment_μB": 1.0, "guest's_Hirshfeld_moment_μB": 0.43, "film's_strain_energy_eV": 0.7, "atoms_within_3.6_Å_of_the_guest_xyz": "As -0.17 2.26 0.25; Se -0.61 -0.62 -2.18; Se 0.29 -0.89 2.23; Ge -2.77 -1.02 -1.07; Se 2.34 -2.11 -0.63; Ge -1.29 -2.68 1.66; Ge 2.35 -2.06 1.72"}, "hops": [{"top_eV": 0.97, "neighbours_at_the_top_Å": "As 2.38, Se 2.44, Se 2.50, As 2.52, Ge 2.61, Se 2.82, Se 3.19", "next_site_eV": 0.48, "neighbours_there_Å": "As 2.35, Se 2.40, As 2.44, Se 2.48, Se 2.54", "guest_moves_Å": 2.3, "film's_largest_move_Å": 1.5, "lesser_sites_passed": 4}, {"top_eV": 1.19, "neighbours_at_the_top_Å": "As 2.35, Se 2.44, As 2.44, Se 2.53, As 2.62", "next_site_eV": 0.42, "neighbours_there_Å": "Se 2.36, As 2.37, As 2.40, Se 2.57, Se 2.65, Se 2.70", "guest_moves_Å": 2.1, "film's_largest_move_Å": 1.7, "lesser_sites_passed": 4}, {"top_eV": 1.33, "neighbours_at_the_top_Å": "As 2.33, Se 2.39, Se 2.42, Se 2.57, As 2.95", "next_site_eV": 0.57, "neighbours_there_Å": "Se 2.40, Se 2.42, Se 2.45, As 2.50, Se 2.50", "guest_moves_Å": 2.6, "film's_largest_move_Å": 2.3}, {"top_eV": 1.55, "neighbours_at_the_top_Å": "Se 2.32, As 2.37, Se 2.49, Se 2.52, Se 3.07", "next_site_eV": 1.07, "neighbours_there_Å": "As 2.31, Se 2.38, Se 2.50, Se 2.53", "guest_moves_Å": 2.5, "film's_largest_move_Å": 1.3}, {"neighbours_at_the_top_Å": "As 2.28, Se 2.35, Se 2.42, Se 3.21", "next_site_eV": 0.85, "neighbours_there_Å": "Ge 2.38, As 2.39, Se 2.46, Se 2.53, Se 2.55", "guest_moves_Å": 4.9, "film's_largest_move_Å": 1.3, "lesser_sites_passed": 7}, {"top_eV": 1.69, "neighbours_at_the_top_Å": "As 2.30, Se 2.35, Se 2.41, Ge 3.14", "next_site_eV": 1.26, "neighbours_there_Å": "As 2.36, Se 2.51, As 2.51, Se 2.52, Se 2.78", "guest_moves_Å": 2.3, "film's_largest_move_Å": 1.5}], "film's_bonds_changed_at_the_end": {"broken": {"As–Se": 1}, "made": {"As–As": 1, "As–Se": 2}}, "lasting_change_in_the_film_eV": 0.2}}}, "doubts": ["Some of these results are doubtful; see the notes after them."], "notes_on_the_results": {"doubts": ["At the lowest site in cell 1, in r²SCAN, r²SCAN+rVV10, PBEsol, HSE06 and DD-PBE0, much of the spin lies in the film, away from the guest.", "At the lowest site in cell 1, the guest binds to or undoes a flaw of the cell's own (As with 4 bonds, Ge with 2 bonds, Se with 1 bonds), which may hold some of the charge, and may be rarer in a real film.", "At the lowest site in cell 2, the guest binds to or undoes a flaw of the cell's own (Se with 1 bonds), which may hold some of the charge, and may be rarer in a real film."]}, "run_times": ["further relaxations at one charge, in r²SCAN at the searches' cutoff, in our DFT code, 2 runs (101 atoms): 367 to 368 s each on one H100.", "a stretch of the search for hops, in r²SCAN at the searches' cutoff, in our DFT code, 3 runs (101 atoms): 869 to 2,432 s each on one H100.", "bands that could complete a lower chain, in r²SCAN at the searches' cutoff, in our DFT code, 2 runs (101 atoms): 82 to 104 s each on one H100.", "single points in r²SCAN, with the search for lower states, in our DFT code, 8 runs (100 to 101 atoms): 136 to 2,539 s each on 8 vCPUs (AMD EPYC 9755).", "single points in r²SCAN, then r²SCAN+rVV10, then PBEsol, with the search for lower states, in our DFT code, 6 runs (101 atoms): 564 to 833 s each on 8 vCPUs (AMD EPYC 9755).", "single points in HSE06, then DD-PBE0, with the search for lower states, in our DFT code, 6 runs (101 atoms): 41 to 61 s each on one H100.", "relaxations of the film with the guest taken out, in r²SCAN at the searches' cutoff, in our DFT code, 2 runs (100 atoms): 570 to 777 s each on 4 vCPUs (AMD EPYC 9755).", "searches for saddles and their ends with a learned potential, and not DFT, 2 runs (101 atoms): 575 to 648 s each on one shared H100.", "saddles from proposed paths, in r²SCAN at the searches' cutoff, in our DFT code (101 atoms): 609 s on one H100."]}